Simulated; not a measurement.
{"formula": "Ca6N3Br2F", "space_group": "P-3m1", "property": "band gap", "method": {"name": "HSE06, without phonons or spin–orbit coupling, but for the values that name the coupling", "program": "dft", "known_error": "In our tests on 150 semiconductors to which it gave 1 to 4 eV, HSE06 missed the measured gap by 0.3 eV on average, and was up to about 1 eV too narrow in ionic ones."}, "structure": {"cell": {"a": 3.646, "c": 19.391}, "sites": [["Ca", "2c", 0, 0, 0.2934], ["Ca", "2d", "1/3", "2/3", 0.0631], ["Ca", "2d", "1/3", "2/3", 0.5806], ["N", "1a", 0, 0, 0], ["N", "2d", "1/3", "2/3", 0.3564], ["Br", "2d", "1/3", "2/3", 0.8218], ["F", "1b", 0, 0, 0.5]], "relaxed_in": "r²SCAN", "starting_structure": "a calculated one, made by putting other elements into a structure from the Materials Project or the Crystallography Open Database and relaxing it with the learned potential PET-OMat"}, "values": {"band_gap_eV": 3.3, "gap_type": "direct", "valence_top_at": "Γ", "conduction_bottom_at": "Γ", "least_direct_gap_eV": 3.3, "band_gap_with_spin_orbit_eV": 3.3}, "ground_state": {"method": "r²SCAN", "program": "dft", "energy_above_hull_meV_per_atom": 10, "band_gap_eV": 2.68, "magnetic_order": "none"}, "notes_on_the_results": {"notes": ["Spin–orbit coupling doesn't change the gap in r²SCAN on this structure, and so is taken not to change HSE06's."]}, "run_times": {"this_property": ["HSE06 single point with band energies (12 atoms, 98 k-points, bands at 4 k-points): 35 s on 16 vCPUs (Intel Xeon).", "r²SCAN+SOC single point with band energies (12 atoms, 98 k-points, with a search for the band edges over many further k-points): 4 s on 16 vCPUs (AMD EPYC).", "Together these used 10 vCPU-minutes.", "Of these, the runs added for a study of the band edges with spin–orbit coupling (methods run: r²SCAN+SOC) used 64 vCPU-seconds.", "A calculation may also rest on runs that weren't added for it."]}}